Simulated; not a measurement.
{"formula": "GdP5", "space_group": "P2_1/m", "property": "band gap and magnetic moments under pressure", "method": {"name": "r²SCAN, from cells of slightly less and more volume with the shape and atoms relaxed, at 0 K", "program": "dft", "known_error": "In our tests of r²SCAN on nine mostly stiff crystals without moments, the gap's dE/d ln V was on average 1.0 eV from the measured one and its dE/dP 7 meV per GPa, though a soft crystal's error per GPa can be many times that, and those tests say nothing of a magnet's slopes."}, "notes": ["The remaining notes are on the crystal's structure and ground state.", "r²SCAN can choose the wrong magnetic order, or give one to a crystal that really has none."], "caution": "The crystal's structure or ground state is in some doubt; see the notes after the results.", "structure": {"cell": {"a": 4.987, "b": 9.468, "c": 5.395, "beta": 102.36}, "sites": [["Gd", "2e", 0.0059, 0.25, 0.3493], ["P", "2e", 0.2844, 0.25, 0.898], ["P", "4f", 0.2897, 0.5298, 0.4025], ["P", "4f", 0.3844, 0.5914, 0.0454]], "relaxed_in": "r²SCAN", "starting_structure": "a measured one from the Crystallography Open Database"}, "values": {"gap_slope_with_pressure_meV_per_GPa": -21.9, "gap_slope_with_log_volume_eV": 1.4, "least_direct_gap_slope_with_log_volume_eV": 2.51, "log_moment_slope_with_log_volume": 0.0, "hydrostatic_bulk_modulus_GPa": 63.7}, "ground_state": {"method": "r²SCAN", "program": "dft", "energy_above_hull_meV_per_atom": 0, "band_gap_eV": 0.27, "magnetic_order": "antiferromagnetic"}, "notes_on_the_results": {"notes": ["With 1% less and more volume (steps of 0.01 in ln V), and the shape and atoms relaxed, in the same magnetic order, the pressure changes by +0.65 and −0.63 GPa, which is a bulk modulus of 63.7 GPa. Each 1% of volume changes a by 0.49%, b by 0.20% and c by 0.26%, and the angles too.", "The r²SCAN gap changes by −14 meV when squeezed and by +14 meV when stretched, so dE/d ln V is 1.40 eV and dE/dP is −21.9 meV per GPa.", "The least direct gap changes by −25 meV when squeezed and by +25 meV when stretched, so its dE/d ln V is 2.51 eV and its dE/dP is −39.4 meV per GPa.", "The integral of the spin density's size, which is 1.22 μB per atom, changes by 0.00% when squeezed and by 0.00% when stretched, so d ln m/d ln V is 0.00.", "The remaining notes are on the crystal's structure and ground state.", "In r²SCAN, a gap as narrow as this crystal's is often half the real one, or less."]}, "run_times": {"this_property": ["r²SCAN relaxation in a fixed cell, 7 runs (24 atoms, 72 k-points, spin-polarised): from 21 s (1 step) to 50 s (5 steps) on 16 vCPUs (AMD EPYC), summing to 4.4 min.", "r²SCAN single point with band energies, 3 runs (24 atoms, 72 k-points, bands at 103 k-points, spin-polarised): 42 to 52 s each on 16 vCPUs (AMD EPYC), summing to 2.4 min.", "Together these used 1.8 vCPU-hours."]}}